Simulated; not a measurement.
{"formula": "Zr4Ni3Ir", "space_group": "Pmm2", "property": "plasma frequency and Fermi velocity", "method": {"name": "r²SCAN", "program": "The DFT code and BoltzTraP2 26.3.1", "known_error": "In our tests on 28 metals, its plasma frequencies missed the measured ones by 13% in the median and were mostly too high, most of all in the magnets Fe and FeSn, at 1.7 and 2.6 times the measured."}, "notes": ["BoltzTraP2 interpolated the bands from 264 irreducible k-points. The sums over the Fermi surface are at 300 K, without spin–orbit coupling. The plasma frequency is Drude's, unscreened. All electrons are taken to have one mean free path λ, which isn't calculated. Correlations that make electrons heavier are left out."], "values": {"plasma_frequency_eV": 3.27, "rms_fermi_velocity_1e5_m_per_s": 3.2, "resistivity_times_mean_free_path_1e-16_ohm_m2": 16.6, "lowest_plasma_frequency_eV": 2.95, "highest_plasma_frequency_eV": 3.44, "resistivity_times_mean_free_path_along_best_axis_1e-16_ohm_m2": 14.7, "resistivity_times_mean_free_path_along_worst_axis_1e-16_ohm_m2": 19.5}, "structure": {"cell": {"a": 3.309, "b": 4.125, "c": 10.019}, "sites": [["Zr", "1a", 0, 0, 0], ["Zr", "1b", 0, 0.5, 0.2855], ["Zr", "1c", 0.5, 0, 0.5041], ["Zr", "1d", 0.5, 0.5, 0.7781], ["Ni", "1a", 0, 0, 0.7214], ["Ni", "1b", 0, 0.5, 0.5603], ["Ni", "1c", 0.5, 0, 0.2368], ["Ir", "1d", 0.5, 0.5, 0.0557]], "relaxed_in": "r²SCAN", "starting_structure": "a calculated one from the Alexandria database"}, "ground_state": {"method": "r²SCAN", "program": "dft", "energy_above_hull_meV_per_atom": 9, "magnetic_order": "none"}, "notes_on_the_results": {"notes": ["The plasma frequency is 3.44 eV along a, 3.40 along b and 2.95 along c, with a root mean square of 3.27. On their own k-mesh, these sums have 0.68 states per eV and atom at the Fermi level.", "The resistivity times λ is 14.7 × 10⁻¹⁶ Ω m² along a, 16.2 along b and 19.5 along c, with a harmonic mean of 16.6."]}, "run_times": {"this_property": ["r²SCAN single point with band energies (8 atoms, 324 k-points, bands at 112 k-points): 37 s on 4 vCPUs (AMD EPYC).", "r²SCAN single point with band energies, 2 runs (8 atoms, 324 k-points): 14 s (bands at 264 k-points) and 23 s (bands at 320 k-points) on 16 vCPUs (AMD EPYC).", "BoltzTraP2, band interpolation and Boltzmann transport, 2 runs (8 atoms): 3 s (7 bands, 112 irreducible k-points) and 4 s (8 bands, 264 irreducible k-points) on 4 vCPUs (AMD EPYC).", "Together these used 13 vCPU-minutes."]}}